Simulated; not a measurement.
{"formula": "Mg2TeSe", "space_group": "Cm", "property": "Seebeck coefficient against doping and temperature", "of": {"carriers": "electrons"}, "method": {"name": "Boltzmann equation at a constant relaxation time, on HSE06's bands with spin–orbit coupling, as our own script fitted them to its levels and r²SCAN's", "program": "The DFT code and BoltzTraP2 26.3.1", "known_error": "In our only tests with gaps over 1 eV in r²SCAN, on three oxides and TiCoSb, whose gaps reach 2.2 eV, it fell short of all 14 measured coefficients, typically by a third."}, "notes": ["BoltzTraP2 interpolated the bands from 300 k-points that symmetry leaves distinct, and misses further points near the edges by about 1 meV.", "Each mass is that of one parabolic band with as many electrons and the same conductivity or Seebeck coefficient.", "The values without an axis are for grains of all orientations side by side. In so low a symmetry the axes are the conductivity's principal ones, which are found anew at each doping and temperature.", "While one sign of carrier conducts, the coefficient depends on how the relaxation time changes with energy, and not on its length. The second set of values has scattering in proportion to the density of states, which in doped crystals missed measurements by more, nearly always falling short, and sometimes had the wrong sign.", "Doping only moves the Fermi level in the static crystal's bands, which is crude at 10²¹ per cm³. Phonon drag and polarons are left out, and whether the crystal can be so doped or so heated isn't calculated.", "The remaining notes are on the crystal's structure and ground state.", "The gap in r²SCAN+rVV10 is typically 20 to 30% too narrow, by our tests.", "With spin–orbit coupling a gap in r²SCAN+rVV10 is usually too narrow, so it needn't be nearer the real one than the gap without."], "caution": "Some of these results are doubtful; see the notes after them.", "values": {"net_doping_per_cm3": [1e+18, 1e+19, 1e+20, 1e+21], "seebeck_coefficient_microvolt_per_K": {"300 K": [-289, -118, -32, null], "600 K": [-380, -193, -74, null], "900 K": [-443, -252, -118, null]}, "seebeck_coefficient_with_scattering_by_density_of_states_microvolt_per_K": {"300 K": [-240, -82, -1, null], "600 K": [-327, -144, -7, null], "900 K": [-377, -186, -26, null]}, "seebeck_coefficient_by_axis_microvolt_per_K": {"best conducting": {"300 K": [-290, -118, -33, null], "600 K": [-380, -193, -75, null], "900 K": [-444, -254, -122, null]}, "second": {"300 K": [-289, -117, -34, null], "600 K": [-381, -194, -78, null], "900 K": [-446, -256, -126, null]}, "third": {"300 K": [-290, -118, -30, null], "600 K": [-379, -191, -68, null], "900 K": [-438, -246, -106, null]}}, "conductivity_over_relaxation_time_1e18_per_ohm_m_s": {"300 K": [0.13, 1.3, 11, null], "600 K": [0.13, 1.2, 10, null], "900 K": [0.12, 1.2, 9.7, null]}, "conductivity_over_relaxation_time_by_axis_1e18_per_ohm_m_s": {"best conducting": {"300 K": [0.14, 1.3, 11, null], "600 K": [0.13, 1.3, 11, null], "900 K": [0.12, 1.2, 10, null]}, "second": {"300 K": [0.13, 1.3, 11, null], "600 K": [0.13, 1.2, 10, null], "900 K": [0.12, 1.2, 10, null]}, "third": {"300 K": [0.13, 1.3, 10, null], "600 K": [0.13, 1.2, 9.7, null], "900 K": [0.12, 1.1, 8.9, null]}}, "fermi_level_above_the_conduction_band_bottom_eV": {"300 K": [-0.02, 0.07, 0.34, null], "600 K": [-0.1, 0.05, 0.32, null], "900 K": [-0.2, 0.0, 0.29, null]}, "conductivity_mass_in_electron_masses": {"300 K": [0.21, 0.22, 0.26, null], "600 K": [0.22, 0.23, 0.27, null], "900 K": [0.24, 0.24, 0.29, null]}, "seebeck_mass_in_electron_masses": {"300 K": [0.2, 0.2, 0.23, null], "600 K": [0.21, 0.21, 0.27, null], "900 K": [0.22, 0.23, 0.32, null]}, "highest_power_factor_over_relaxation_time_1e10_W_per_m_K2_s": {"300 K": 3.1, "600 K": 12, "900 K": 23}, "doping_at_that_power_factor_per_cm3": {"300 K": 3e+20, "600 K": 3e+20, "900 K": 3e+20}, "seebeck_coefficient_at_that_power_factor_microvolt_per_K": {"300 K": -38, "600 K": -70, "900 K": -96}, "with_a_coefficient_of_at_least_100_microvolt_per_K": {"highest_power_factor_over_relaxation_time_1e10_W_per_m_K2_s": {"300 K": 1.8, "600 K": 5.1, "900 K": 21}, "doping_at_that_power_factor_per_cm3": {"300 K": 8e+18, "600 K": 3e+19, "900 K": 3e+20}, "seebeck_coefficient_at_that_power_factor_microvolt_per_K": {"300 K": -132, "600 K": -128, "900 K": -100}}, "gap_of_these_bands_eV": 2.89}, "structure": {"cell": {"a": 14.476, "b": 4.377, "c": 7.567, "beta": 100.3}, "sites": [["Mg", "2a", 0, 0, 0], ["Mg", "2a", 0.2345, 0, 0.7426], ["Mg", "2a", 0.4795, 0, 0.4596], ["Mg", "2a", 0.7451, 0, 0.2121], ["Te", "2a", 0.4294, 0, 0.7971], ["Te", "2a", 0.6741, 0, 0.5307], ["Se", "2a", 0.1814, 0, 0.0488], ["Se", "2a", 0.9257, 0, 0.2862]], "relaxed_in": "r²SCAN+rVV10", "starting_structure": "a calculated one from the Alexandria database"}, "ground_state": {"method": "r²SCAN+rVV10", "program": "dft", "energy_above_hull_meV_per_atom": 26, "magnetic_order": "none"}, "notes_on_the_results": {"notes": ["The bands are r²SCAN's, corrected by a fit to HSE06's own levels at 43 k-points. Near the edges the fit misses a point that is left out of it by about 2 meV, on average.", "The bands have a gap of 2.89 eV, against a gap of 2.69 eV in r²SCAN with spin–orbit coupling.", "Within 0.3 eV of their bottom, the conduction bands have minima at Γ (one valley).", "A null Seebeck coefficient at one doping is where the Fermi level would lie over 0.5 eV beyond the gap, which wasn't calculated.", "The highest power factor is sought among the dopings of 10¹⁷ to 10²¹ per cm³ that give the coefficient the carriers' own sign, and leave the Fermi level within 0.5 eV of the gap. At 300, 600 and 900 K it is still rising at one of those limits. At 300, 600 and 900 K its coefficient is under 100 μV/K in size, so the carriers' own conduction of heat would leave a poor thermoelectric."]}, "run_times": {"this_property": ["r²SCAN single point, 2 runs (8 atoms): 9 s (48 k-points) and 21 s (160 k-points) on 4 vCPUs (AMD EPYC).", "r²SCAN single point with band energies, 3 runs (8 atoms, 48 k-points): from 12 s (bands at 16 k-points) to 26 s (bands at 97 k-points) on 4 vCPUs (AMD EPYC), summing to 50 s.", "r²SCAN+SOC single point with band energies, 6 runs (8 atoms, 48 k-points): from 12 s (bands at 7 k-points) to 35 s (bands at 127 k-points) on 16 vCPUs (AMD EPYC), summing to 2.4 min.", "Gaussian-process model of a hybrid's correction to the bands, 3 runs: 2 s each on 4 vCPUs (AMD EPYC), summing to 6 s.", "HSE06+SOC single point with band energies, 2 runs (8 atoms, 16 k-points, light settings): 1.7 min (bands at 16 k-points) and 2.1 min (bands at 20 k-points) on 16 vCPUs (AMD EPYC).", "BoltzTraP2, band interpolation and Boltzmann transport (8 atoms, 14 bands, 300 irreducible k-points): 7 s on 4 vCPUs (AMD EPYC).", "BoltzTraP2, band interpolation and search for valleys (8 atoms, 14 bands, 300 irreducible k-points): 4 s on 4 vCPUs (AMD EPYC).", "Together these used 1.8 vCPU-hours."]}}